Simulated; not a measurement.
{"formula": "Cu2CdSnTeSe3", "space_group": "Cm", "property": "phonon spectrum", "method": {"name": "harmonic phonons by finite displacements in r²SCAN+rVV10", "program": "The DFT code for the forces and phonopy 4.13 for the dynamical matrices, with our own scripts for the force constants, their interpolation and the sums", "known_error": "In our tests on crystals that r²SCAN makes metals without moments, the entropy at 298 K was typically 2% from the measured one and at worst 13% too low (13 crystals), the highest optical frequency at Γ, without any longitudinal shift, typically 4% and at worst 14% (14), and the zone's boundary wasn't tested. Those tests had phonopy's usual interpolation, and not this one, which hasn't been tested against measurement. It's least sure for the softest sound waves, which it can make too stiff or too soft, and so for the displacements, above all in layers, chains or molecules."}, "notes": ["The force constants are from frozen waves at 6 distinct wavevectors, on a superlattice that is at least 11 Å across.", "The electrons are smeared by 0.15 eV, which weakens any anomaly that comes from the Fermi surface.", "The sums over the modes are given whether or not the crystal survives to each temperature, and leave out anharmonicity, thermal expansion and the electrons' part.", "The k-points can move a metal's low modes far: in our tests a denser mesh raised one by half in one metal, and made a large imaginary one real in another.", "An instability that the Fermi surface causes between the calculated wavevectors could be missed, as could a weak one to a uniform strain.", "The Debye temperature is that of a Debye spectrum with the same mean frequency, and can lie far from the usual one, which rests on the sound waves.", "Wavevectors q are in the reciprocal axes of the conventional cell. After ≡ comes the shortest equivalent one.", "The values leave out spin–orbit coupling.", "The remaining notes are on the crystal's structure and ground state.", "r²SCAN+rVV10 puts Cu's and Ag's filled d levels too high, so such a compound's gap is typically 0.6 to 1.1 eV too narrow, and can close."], "caution": "Some of these results are doubtful; see the notes after them.", "values": {"has_imaginary_modes": false, "highest_frequency_cm-1": 232, "optical_frequencies_at_gamma_cm-1": [44, 44, 60, 63, 72, 74, 135, 137, 138, 154, 159, 167, 172, 174, 178, 180, 188, 193, 203, 211, 225], "frequencies_at_zone_boundary_cm-1": {"q = (1, 0, 1/2)": [35, 38, 40, 42, 44, 47, 66, 69, 112, 122, 125, 138, 154, 165, 165, 172, 175, 180, 186, 188, 190, 205, 211, 229], "q = (1, 0, 0) ≡ (0, 1, 0)": [35, 37, 39, 42, 44, 46, 62, 69, 111, 123, 126, 134, 154, 164, 170, 172, 179, 180, 182, 189, 190, 205, 210, 230], "q = (0, 0, 1/2)": [35, 39, 44, 46, 50, 50, 60, 63, 91, 103, 142, 142, 156, 165, 166, 175, 175, 180, 182, 187, 190, 207, 213, 232], "q = (1/2, 1/2, 1/2)": [42, 42, 53, 55, 56, 63, 69, 70, 98, 105, 125, 133, 151, 162, 165, 169, 179, 182, 184, 187, 194, 206, 219, 226], "q = (1/2, 1/2, 0)": [42, 44, 52, 55, 56, 63, 70, 71, 100, 102, 128, 130, 151, 160, 165, 170, 179, 182, 185, 187, 193, 208, 220, 222]}, "dispersion_cm-1": {"(ζ, 0, 0)": {"ζ = 0": [0, 0, 0, 44, 44, 60, 63, 72, 74, 135, 137, 138, 154, 159, 167, 172, 174, 178, 180, 188, 193, 203, 211, 225], "ζ = 1/4*": [20, 23, 45, 45, 51, 58, 62, 71, 73, 132, 133, 136, 156, 162, 163, 172, 175, 179, 182, 188, 192, 206, 211, 225], "ζ = 1/2*": [31, 37, 45, 50, 54, 62, 68, 69, 88, 122, 126, 133, 156, 162, 165, 171, 178, 183, 183, 188, 191, 209, 212, 225], "ζ = 3/4*": [34, 40, 42, 49, 50, 53, 61, 65, 114, 115, 126, 131, 154, 164, 166, 171, 177, 182, 183, 190, 190, 208, 211, 228], "ζ = 1": [35, 37, 39, 42, 44, 46, 62, 69, 111, 123, 126, 134, 154, 164, 170, 172, 179, 180, 182, 189, 190, 205, 210, 230]}, "(0, ζ, 0)": {"ζ = 0": [0, 0, 0, 44, 44, 60, 63, 72, 74, 135, 137, 138, 154, 159, 167, 172, 174, 178, 180, 188, 193, 203, 211, 225], "ζ = 1/4*": [16, 20, 39, 44, 49, 59, 63, 71, 74, 132, 135, 137, 153, 162, 165, 172, 174, 179, 182, 186, 193, 203, 214, 224], "ζ = 1/2*": [29, 38, 44, 48, 54, 65, 66, 70, 73, 125, 131, 136, 152, 162, 167, 171, 176, 182, 184, 186, 193, 203, 217, 224], "ζ = 3/4*": [37, 42, 43, 46, 47, 51, 57, 71, 98, 123, 130, 135, 153, 162, 169, 172, 178, 182, 182, 188, 192, 204, 213, 228], "ζ = 1": [35, 37, 39, 42, 44, 46, 62, 69, 111, 123, 126, 134, 154, 164, 170, 172, 179, 180, 182, 189, 190, 205, 210, 230]}, "(0, 0, ζ)": {"ζ = 0": [0, 0, 0, 44, 44, 60, 63, 72, 74, 135, 137, 138, 154, 159, 167, 172, 174, 178, 180, 188, 193, 203, 211, 225], "ζ = 1/8*": [14, 14, 26, 44, 44, 59, 61, 70, 73, 133, 138, 138, 155, 160, 165, 172, 174, 177, 180, 189, 192, 204, 211, 226], "ζ = 1/4*": [25, 27, 44, 45, 50, 55, 58, 67, 69, 127, 140, 140, 156, 162, 164, 173, 176, 177, 181, 190, 191, 205, 212, 228], "ζ = 3/8*": [33, 36, 44, 46, 51, 51, 62, 65, 76, 115, 142, 142, 156, 164, 165, 174, 176, 178, 181, 189, 190, 206, 213, 231], "ζ = 1/2": [35, 39, 44, 46, 50, 50, 60, 63, 91, 103, 142, 142, 156, 165, 166, 175, 175, 180, 182, 187, 190, 207, 213, 232]}}, "density_of_states": {"bin_width_cm-1": 20, "percent_of_modes": [0, 5, 18, 11, 2, 4, 10, 4, 17, 16, 8, 4]}, "mean_frequency_cm-1": 130, "mean_frequency_by_element_cm-1": {"Cu": 118, "Cd": 97, "Sn": 135, "Te": 117, "Se": 151}, "debye_temperature_of_the_mean_frequency_K": 249, "widest_gap_cm-1": 8, "branch_groups": [{"branches": 12, "range_cm-1": [0, 143], "kinetic_energy_percent": {"Cu": 33, "Se": 23, "Cd": 18, "Sn": 14, "Te": 12}}, {"branches": 9, "range_cm-1": [150, 194], "kinetic_energy_percent": {"Se": 51, "Cu": 23, "Te": 15}}, {"branches": 3, "range_cm-1": [202, 232], "kinetic_energy_percent": {"Se": 53, "Sn": 40}}], "zero_point_energy_meV_per_atom": 24.1, "vibrational_free_energy_meV_per_atom": {"50 K": 23, "100 K": 16, "200 K": -10, "298 K": -47, "600 K": -205, "1000 K": -475}, "vibrational_entropy_J_per_K_mol_atoms": {"50 K": 7.1, "100 K": 17.2, "200 K": 31.7, "298 K": 41.1, "600 K": 58.2, "1000 K": 70.8}, "isochoric_heat_capacity_J_per_K_mol_atoms": {"50 K": 10.5, "100 K": 18.3, "200 K": 22.9, "298 K": 24.0, "600 K": 24.7, "1000 K": 24.9}, "isochoric_specific_heat_at_298_K_J_per_g_K": 0.265, "mean_on_site_force_constant_N_per_m": {"Cu": 62, "Cd": 83, "Sn": 165, "Te": 128, "Se": 123}, "rms_displacement_along_one_axis_at_298_K_Å": {"Cu": 0.144, "Cd": 0.136, "Sn": 0.107, "Te": 0.113, "Se": 0.113}, "rms_displacement_along_one_axis_at_0_K_Å": {"Cu": 0.055, "Cd": 0.047, "Sn": 0.04, "Te": 0.04, "Se": 0.044}, "rms_displacement_by_axis_at_298_K_Å": {"Cu": {"a": 0.143, "b": 0.14, "c": 0.146}, "Cd": {"a": 0.134, "b": 0.135, "c": 0.136}, "Sn": {"a": 0.108, "b": 0.11, "c": 0.104}, "Te": {"a": 0.11, "b": 0.119, "c": 0.116}, "Se": {"a": 0.115, "b": 0.114, "c": 0.11}}}, "structure": {"cell": {"a": 8.385, "b": 8.365, "c": 7.141, "beta": 125.45}, "sites": [["Cu", "4b", 0, 0.237, 0], ["Cd", "2a", 0.4948, 0, 0.4763], ["Sn", "2a", 0.98, 0, 0.4839], ["Te", "2a", 0.383, 0, 0.777], ["Se", "2a", 0.8825, 0, 0.7668], ["Se", "4b", 0.352, 0.257, 0.2074]], "relaxed_in": "r²SCAN+rVV10", "starting_structure": "a calculated one from the Open Quantum Materials Database"}, "ground_state": {"method": "r²SCAN+rVV10", "program": "dft", "energy_above_hull_meV_per_atom": 21, "magnetic_order": "none"}, "notes_on_the_results": {"notes": ["For the interpolation, each force constant is shared among its pair's periodic images, with weights that fall as the seventh power of their distance, and the shares are then adjusted to meet Born and Huang's conditions of rotational invariance and zero stress. That leaves the modes at the superlattice's own wavevectors as they were calculated.", "The zone's boundary is listed only where a wave doubles the cell. The softest mode there has 36% of its kinetic energy on Cd, 29% on Te, 21% on Sn and 14% on Se, and moves the atoms mostly along a. Cd moves furthest.", "It's calculated as a metal, without LO–TO splitting, so if the real crystal has a gap, the top of each band of modes may be too low.", "The dispersion's lines are in the reciprocal axes of the conventional cell, and run from Γ up to the wave that doubles the primitive cell. A point with * is interpolated, which is least sure for the lowest branches, and can make a real mode imaginary, or an imaginary one real."]}, "run_times": {"this_property": ["r²SCAN+rVV10 single point, 121 runs: from 21 s (8 atoms, 480 k-points) to 2.4 min (16 atoms, 240 k-points) on 16 vCPUs, summing to 2.3 h.", "phonopy, phonon spectrum and thermal properties from given force constants (8 atoms): 2 s on 4 vCPUs (AMD EPYC).", "phonopy, phonon spectrum and thermal properties from given force constants (8 atoms): 2 s on 1 vCPU (Intel Xeon).", "phonopy, phonon density of states from given force constants (8 atoms): 1 s on 1 vCPU (Intel Xeon).", "phonopy, phonon dispersion from given force constants (8 atoms): 1 s on 1 vCPU (Intel Xeon).", "Together these used 36 vCPU-hours."]}}